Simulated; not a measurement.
{"formula": "CrSb2", "space_group": "Pnnm", "property": "magnetic ground state among collinear orders", "method": {"name": "r²SCAN", "program": "dft", "known_error": "On metals of V to Ni other than oxides and halides in our tests, it told rightly whether a magnet has a net moment or is an antiferromagnet in 82 of 96, made strong magnets' net moments 14% too large on average, and gave moments to 13 of 22 that have no magnetic order."}, "notes": ["The moments are spins alone, and a site's is that within a sphere whose radius is about 0.4 of its atom's shortest bond.", "The values with spin–orbit coupling rest on a further run, with no atom moved and the spins started along c. All the others leave it out.", "r²SCAN puts the magnetic metals Cr, Fe and Co too low in energy beside many of their compounds, so one that has been made can seem unstable, most of all where that element is among its competing phases.", "r²SCAN can give a metal moments that are too large, or that the real one lacks, and can choose the wrong order.", "r²SCAN's large moments on Cr made several metals' volumes over 5% too large in our tests."], "caution": "Some of these results are doubtful; see the notes after them.", "values": {"magnetic_order": "antiferromagnetic", "kind_of_order_is_decided_in_this_method": true, "net_moment_μB_per_formula_unit": 0.0, "site_moments_μB": {"Cr": [3.09, -3.09], "Sb": [0.07, -0.07]}, "with_spin_orbit": {"sizes_of_spin_moments_μB": {"Cr": 3.1}}, "without_it_on_the_same_k_points": {"sizes_of_spin_moments_μB": {"Cr": 3.1}}, "list_of_orders": [{"order": "the ground state's order (spins opposed in all of the Cr–Cr pairs at 3.42 Å, none at 6.05 Å and all at 6.95 Å)", "energy_meV_per_magnetic_atom": -49}, {"order": "spins opposed in all of the Cr–Cr pairs at 3.42 Å, half at 6.05 Å and 2/3 at 6.95 Å", "energy_meV_per_magnetic_atom": -48}, {"order": "spins opposed in all of the Cr–Cr pairs at 3.42 Å, all at 6.05 Å and 1/3 at 6.95 Å", "energy_meV_per_magnetic_atom": -44}, {"order": "spins opposed in all of the Cr–Cr pairs at 3.42 Å, half at 6.05 Å and half at 6.95 Å", "energy_meV_per_magnetic_atom": -43}, {"order": "parallel spins", "energy_meV_per_magnetic_atom": 0}]}, "measured": ["The measured magnetic order is antiferromagnetic (quoted by Sales et al., arXiv:1209.3676, 2012).", "The measured ordered moment of its Cr atoms is 1.94 μB, by neutron diffraction (quoted by Hu et al., arXiv:0801.1351, 2008).", "A real order can be non-collinear, or repeat over a longer distance than any of the few arrangements that are calculated.", "An ordered moment that is measured by neutrons includes the orbital part, and in an antiferromagnet is lowered by zero-point fluctuations of the spins, while a calculated one is the spin within a sphere.", "Measured on CrSb2 (I4/mcm): saturation moment per atom 0.4 μB (saturation moment)."], "structure": {"cell": {"a": 6.085, "b": 6.952, "c": 3.323}, "sites": [["Cr", "2a", 0, 0, 0], ["Sb", "4g", 0.1767, 0.3648, 0]], "relaxed_in": "r²SCAN", "starting_structure": "a measured one from the Crystallography Open Database"}, "ground_state": {"method": "r²SCAN", "program": "dft", "energy_above_hull_meV_per_atom": 16}, "notes_on_the_results": {"notes": ["By their coarse meshes of k-points, the list's energies can be several meV off.", "Spins are opposed in all of the Cr–Cr pairs at 3.32 Å. The spins form alternating (011) layers, 3.0 Å apart.", "This is the lowest state found from 14 collinear starts. The list's distances and energies, per Cr, are from rougher runs with fewer k-points, on the structure relaxed from parallel spins. With the two compared states relaxed and with the full k-points, this state lies 71 meV per Cr below parallel spins. The list leaves out further states, from −40 up.", "In its magnetic order, a distortion strains the crystal by up to 0.3% and shifts atoms by up to 0.02 Å, which is averaged out in the structure that is given."]}}